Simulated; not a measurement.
{"formula": "NiSnCl6", "space_group": "P-31c", "property": "magnetic ordering temperature, exchange couplings and magnons", "method": {"name": "r²SCAN+U+rVV10 (U = 2.4 eV on Ni) fit to collinear orders' energies, with a classical Monte Carlo", "program": "The DFT code and UppASD 6.0.2", "known_error": "On oxides and fluorides with a U it was mostly too low, and came within a quarter of the measured ordering temperature for 7 of 9 in our first test but only 1 of 11 in a second, where it gave 0.1 to 2 times the measured one, and it was far too high for a ferromagnetic iodide."}, "notes": ["The couplings are from the energies of collinear orders, with the relaxed crystal held. 10 runs were made, in cells of up to 32 atoms. The k-meshes have 15 to 32 points.", "The Curie–Weiss temperature is much rougher than an ordering temperature, and can have the wrong sign where couplings compete.", "A coupling's neighbours are the number of such pairs that an atom of its first site has, on average.", "With the same couplings, quantum spins S would have mean-field and Curie–Weiss temperatures (S + 1)/S times as large as these classical ones.", "With a U the couplings and magnons may still be too strong. Classical spins order too low, which can hide that in the temperature.", "The values leave out spin–orbit coupling.", "The remaining notes are on the crystal's structure and ground state.", "In our tests on five chlorides and bromides, the gap in r²SCAN with a U was up to 1.5 eV too narrow.", "r²SCAN+U+rVV10 can choose the wrong magnetic order, or give one to a crystal that really has none."], "caution": "Some of these results are doubtful; see the notes after them.", "structure": {"cell": {"a": 6.148, "c": 11.67}, "sites": [["Ni", "2a", 0, 0, 0.25], ["Sn", "2c", "1/3", "2/3", 0.25], ["Cl", "12i", 0.0158, 0.3285, 0.1312]], "relaxed_in": "r²SCAN+U+rVV10 (U = 2.4 eV on Ni)", "starting_structure": "a calculated one, made by putting other elements into a structure from the Materials Project or the Crystallography Open Database and relaxing it with the learned potential PET-OMat"}, "values": {"neel_temperature_K": 3.2, "mean_field_temperature_K": 4.0, "curie_weiss_temperature_K": -3.0, "model_keeps_the_order": true, "magnon_bandwidth_meV": 1.1, "mean_spins_with_what_they_induce_μB": {"Ni": 2.0}, "chief_couplings": [{"pair": "Ni–Ni", "distance_Å": 5.83, "neighbours": 2, "spins": "opposed", "J_meV": 0.01}, {"pair": "Ni–Ni", "distance_Å": 6.15, "neighbours": 6, "spins": "parallel", "J_meV": 0.02}, {"pair": "Ni–Ni", "distance_Å": 8.48, "neighbours": 6, "spins": "opposed", "J_meV": -0.15}]}, "ground_state": {"method": "r²SCAN+U+rVV10", "program": "dft", "energy_above_hull_meV_per_atom": 0, "magnetic_order": "antiferromagnetic"}, "notes_on_the_results": {"notes": ["They are fitted to E = −Σ J e·e over pairs of unit vectors, so a positive J favours parallel spins. There are 3 couplings, out to 8.5 Å, which take in those of longer bonds. The fit has no separate term for one bond within that reach, at 8.48 Å, so its coupling is either missing or taken in by others. The fit misses the energies by 0.00 meV per spin, where those energies span 0.89 meV per spin.", "All of one atom's couplings add up to: Ni +1.02 meV. In such a sum each counts as positive where it favours this order. In the model, parallel spins lie 0.89 meV per spin above this order, with the structure held.", "In the model this order is stable against every small turn, so no spiral, canting or other order lies lower.", "The order's stiffness depends on distant couplings, which stand in for all longer ones, so the Monte Carlo's figure is rough.", "The magnons are from linear spin-wave theory without anisotropy, and long waves travel at 0.79 km/s in the fastest direction and 0.64 in the slowest. But the long waves depend too much on distant couplings for that to be given as a value."]}, "run_times": {"this_property": ["r²SCAN+U+rVV10 single point, 2 runs (16 atoms, 32 k-points, spin-polarised): 13 to 25 s each on 4 vCPUs.", "r²SCAN+U+rVV10 single point, 8 runs (32 atoms, spin-polarised): from 5 s (16 k-points) to 11 s (15 k-points) on 16 vCPUs, summing to 72 s.", "UppASD, classical Heisenberg Monte Carlo temperature scan with the model's ground state and spin waves (2 spins and 14 couplings per cell, supercells of some thousands of spins): 14 s on 16 vCPUs (Intel Xeon).", "Together these used 25 vCPU-minutes."]}}